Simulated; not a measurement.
{"formula": "Sr2La2Cr3MoO12", "space_group": "C2/m", "property": "surface energy and band edges", "of": {"face": "(0 0 1)", "terminations": ["O, with Mo at 0.86 Å beneath it as cut", "Sr, with 2 O at 0.09 Å beneath it as cut"]}, "method": {"name": "r²SCAN+U (U = 1 eV on Cr and 2.7 eV on Mo) on a slab", "program": "dft"}, "notes": ["The cut breaks 26.6 Sr–O (2.58 to 3.05 Å), 7.6 Mo–O (2.00 Å) and 3.8 Cr–O (2.02 Å) bonds per nm², for the two new faces together.", "The slab's two sides differ, so its energy and stress are their means, and any pair of numbers is in the order of the terminations.", "With a U, the d or f electrons at a face may have several states, and no other was sought.", "The slab is bare and stoichiometric. A learned potential (PET-OMat) chose its cut.", "The remaining notes are on the crystal's structure and ground state.", "The gap in r²SCAN+U may be too narrow, but a U on Mo or W can also open a gap in a crystal that is really a metal.", "r²SCAN+U can choose the wrong magnetic order, or give one to a crystal that really has none."], "caution": "Some of these results are doubtful; see the notes after them.", "structure": {"cell": {"a": 9.51, "b": 5.531, "c": 9.539, "beta": 108.16}, "sites": [["Sr", "4i", 0.1213, 0, 0.3649], ["La", "4i", 0.3765, 0, 0.1199], ["Cr", "2a", 0, 0, 0], ["Cr", "4i", 0.2516, 0, 0.7529], ["Mo", "2d", 0, 0.5, 0.5], ["O", "4i", 0.1584, 0, 0.9074], ["O", "4i", 0.352, 0, 0.5952], ["O", "8j", 0.1059, 0.2566, 0.1371], ["O", "8j", 0.1128, 0.2545, 0.6454]], "relaxed_in": "r²SCAN+U (U = 1 eV on Cr and 2.7 eV on Mo)", "starting_structure": "a calculated one from the Materials Project", "slab": {"atoms": 60, "thickness_A": 27.2, "surface_cell": {"a": 5.5, "b": 5.5, "gamma": 60.4}}}, "values": {"mean_surface_energy_J_per_m2": null, "ionisation_energy_eV": null, "electron_affinity_eV": null}, "ground_state": {"method": "r²SCAN+U", "program": "dft", "energy_above_hull_meV_per_atom": 6, "magnetic_order": "ferrimagnetic"}, "notes_on_the_results": {"notes": ["As cut, the slab has an electric field inside, from a polar cut or from charge that passes between its sides, and it wasn't relaxed. Another termination of this face needn't have one. Such a field tilts a slab's levels, and makes its energy depend on its thickness. So its figures are unreliable, and none is given as a value."], "on_the_method": {"known_error": "None applies, since it gives no value."}}, "run_times": {"this_property": ["The learned potential PET-OMat, first guess at the structure, which DFT may not use (20 atoms): 11 s on 4 vCPUs (AMD EPYC).", "The learned potential PET-OMat, screening and relaxations of candidate slabs, 3 runs (at most 96 atoms): from 1.9 min (1 face) to 5.2 min (15 faces) on 16 vCPUs, summing to 10 min.", "r²SCAN+U relaxation in a fixed cell, 12 runs (spin-polarised): from 41 s (20 atoms, 72 k-points, 6 steps) to 11 min (120 atoms, 8 k-points, cell with vacuum, 7 steps) on 16 vCPUs (AMD EPYC), summing to 52 min.", "r²SCAN+U relaxation in a fixed cell (100 atoms, 28 k-points, spin-polarised, cell with vacuum, 10 steps): 20 min on 32 vCPUs (AMD EPYC).", "r²SCAN+U single point, 22 runs (spin-polarised): from 19 s (20 atoms, 72 k-points) to 22 min (120 atoms, 12 k-points, cell with vacuum) on 16 vCPUs, summing to 1.7 h.", "r²SCAN+U single point (20 atoms, 48 k-points, spin-polarised): 24 s on 4 vCPUs (AMD EPYC).", "r²SCAN+U single point, 4 runs (60 k-points, spin-polarised, cell with vacuum): from 11 min to 70 min (both of those: 100 atoms) on 32 vCPUs, summing to 2.6 h.", "r²SCAN+U single point with band energies, 2 runs (120 atoms, 12 k-points, bands at 22 k-points, spin-polarised, cell with vacuum): 11 to 13 min each on 16 vCPUs (AMD EPYC).", "r²SCAN+U single point with band energies (20 atoms, 36 k-points, bands at 1 k-point, spin-polarised): 20 s on 4 vCPUs (AMD EPYC).", "HSE06 single point with band energies, 2 runs (20 atoms, 36 k-points, bands at 2 k-points, spin-polarised): 61 to 63 s each on 16 vCPUs (AMD EPYC).", "PBEsol+U single point, 2 runs (20 atoms, 15 k-points, spin-polarised): 10 to 15 s each on 4 vCPUs (AMD EPYC).", "PBEsol+U search for the lowest filling of the orbitals (20 atoms, 15 k-points, spin-polarised, light settings): 93 s on 4 vCPUs (AMD EPYC).", "HSE06 single point, 2 runs (80 atoms, 6 k-points, spin-polarised, cell with vacuum): 2.3 to 3.7 h each on 32 vCPUs (Intel Xeon).", "HSE06 single point, unfinished (60 atoms, 12 k-points, spin-polarised, cell with vacuum): 10 h on 16 vCPUs (AMD EPYC).", "Together these used 499 vCPU-hours.", "These runs were for 6 cuts of its faces together."]}}